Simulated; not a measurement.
{"formula": "Mg5PtAu6", "space_group": "Immm", "property": "Mössbauer parameters", "of": {"nucleus": "197Au"}, "method": {"name": "r²SCAN", "program": "dft", "known_error": "Those of linear gold(I) were 11 to 38% too small, and those of square-planar gold(III) up to 1.9 mm/s off, most of all where the measured one is near zero."}, "notes": ["Spin–orbit coupling is left out, which can move the gradients at and beside Pt and Au. In our tests it moved some heavy elements' by next to nothing, and Bi's in Bi₂Se₃ by over half.", "The line was fitted to shifts from −1.47 to +2.45 mm/s, so one outside that range may be further off."], "values": {"sites": {"Au1": {"isomer_shift_mm_per_s": null, "quadrupole_splitting_mm_per_s": 1.16, "Vzz_1e21_V_per_m2": 10.5, "asymmetry": 0.54, "Vzz_axis": "along c"}, "Au2": {"isomer_shift_mm_per_s": null, "quadrupole_splitting_mm_per_s": -1.5, "Vzz_1e21_V_per_m2": -13.6, "asymmetry": 0.49, "Vzz_axis": "along its bonds to Mg and Pt"}}}, "structure": {"cell": {"a": 4.367, "b": 7.158, "c": 13.1}, "sites": [["Mg", "2a", 0, 0, 0], ["Mg", "4i", 0, 0, 0.3507], ["Mg", "4j", 0.5, 0, 0.1744], ["Pt", "2d", 0.5, 0, 0.5], ["Au", "4h", 0, 0.2734, 0.5], ["Au", "8l", 0, 0.2401, 0.1686]], "relaxed_in": "r²SCAN", "starting_structure": "a calculated one from the Alexandria database"}, "ground_state": {"method": "r²SCAN", "program": "dft", "energy_above_hull_meV_per_atom": 47, "magnetic_order": "none"}, "notes_on_the_results": {"notes": ["The parameters are for atoms at rest. Velocities are for the γ ray of 77.3 keV. The splitting has the sign of eQVzz, for the ground level's tabulated quadrupole moment Q of +547 mb (Stone, IAEA, INDC(NDS)-0833, 2021). A site's number counts its element's sites in the structure's order.", "At Au1 the isomer shift comes out as +3.11 mm/s.", "At Au2 the isomer shift comes out as +3.46 mm/s.", "By Löwdin's projections in the DFT code, Au1's d orbitals hold 9.81 electrons, and dxy + dx²−y² − (dxz + dyz)/2 − dz² is −0.01, with z along the axis of Vzz; Au2's d orbitals hold 9.82 electrons, and dxy + dx²−y² − (dxz + dyz)/2 − dz² is +0.01, with z along the axis of Vzz. These counts move charge from anions to cations, so they compare only between sites with like neighbours, and to about 0.03 electron. A positive imbalance makes Vzz more positive, but uneven p orbitals, which aren't counted, often outweigh it.", "The isomer shift is against a source in Pt, from the density at the nucleus by a straight line that is fitted to the measured shifts of 12 sites. It misses those by nearly a fifth of their range, so the shift isn't given as a value."]}, "run_times": {"this_property": ["r²SCAN single point with electric field gradients (12 atoms, 960 k-points): 87 s on 4 vCPUs (Intel Xeon).", "r²SCAN single point with electric field gradients on a coarser k-mesh as a check (12 atoms, 480 k-points): 51 s on 4 vCPUs (Intel Xeon).", "r²SCAN single point (12 atoms, 480 k-points): 12 s on 16 vCPUs (AMD EPYC).", "Together these used 12 vCPU-minutes."]}}